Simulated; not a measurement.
{"formula": "CaGa2O4", "space_group": "Fd-3m", "property": "refractive index and optical absorption", "method": {"name": "r²SCAN by independent particles, moved to HSE06's gap, without excitons, local fields, phonons or spin–orbit coupling", "program": "dft", "known_error": "In our tests on 54 crystals with direct gaps over 1.2 eV, it missed the refractive index measured below the gap by 3% on average, while Abbe numbers were about a quarter too high, and absorption near the edge was often only half the measured."}, "notes": ["The remaining notes are on the crystal's structure and ground state.", "The gap in r²SCAN is typically 20 to 30% too narrow, by our tests."], "structure": {"origin_choice": 2, "cell": {"a": 8.689}, "sites": [["Ca", "8a", 0.125, 0.125, 0.125], ["Ga", "16d", 0.5, 0.5, 0.5], ["O", "32e", 0.2685, 0.2685, 0.2685]], "relaxed_in": "r²SCAN", "starting_structure": "a calculated one from the Open Quantum Materials Database"}, "values": {"refractive_index_at_long_wavelengths": 1.86, "electronic_permittivity": 3.45, "refractive_index_at_589_nm": 1.89, "abbe_number": 43, "onset_of_direct_absorption_at_1_per_μm_eV": 4.95, "onset_above_band_gap_eV": 0.4, "onset_of_direct_absorption_at_10_per_μm_eV": 5.52, "direct_absorption_at_589_nm_per_μm": 0, "efficiency_of_an_ideal_solar_cell_0.5_μm_thick_by_direct_absorption_percent": 0.0}, "measured": ["Measured on Ca(GaO2)2 (phase not stated): refractive index 1.751 (at 589 nm, least principal value).", "Measured on Ca(GaO2)2 (phase not stated): refractive index 1.778 (at 589 nm, greatest principal value)."], "ground_state": {"method": "r²SCAN", "program": "dft", "energy_above_hull_meV_per_atom": 93, "magnetic_order": "none"}, "notes_on_the_results": {"notes": ["Every transition is moved up by 0.99 eV, which makes the least direct gap 4.59 eV, as in HSE06. The band gap in HSE06 is 4.55 eV, and without phonons nothing is absorbed between the two.", "The transition across r²SCAN's least direct gap, at Γ, is forbidden or nearly so: its Kane energy 2|p|²/m is under 0.01 eV. The first transition at that point whose mean Kane energy is 1 eV or more lies 0.38 eV higher.", "Direct absorption that is under 1 per μm, but can still matter in a thick piece, begins at the least direct gap of 4.59 eV.", "Up to 12 eV, the mean ε₂, smoothed by 0.1 eV, has peaks of 1.7 at 7.0 eV and 7.1 at 9.5 eV.", "The onsets share the error of HSE06's gap. In our tests on crystals other than halides to which it gave 4 to 6 eV, HSE06 missed 14 measured band gaps by 0.4 eV on average, nearly always too narrow, and 28 edges of absorption by as much, either way.", "The remaining notes are on the crystal's structure and ground state.", "The crystal lies 93 meV per atom above another structure of this formula, a measured one (COD 2002270) in space group Pna2_1."]}, "run_times": {"this_property": ["HSE06 single point with band energies (14 atoms, 3×3×3 k-mesh, bands at 3 k-points): 8 s on 16 vCPUs (AMD EPYC).", "r²SCAN single point with independent-particle optics (14 atoms, 5×5×5 k-mesh, 108 bands, k·p interpolation between the k-points): 49 s on 4 vCPUs (Intel Xeon).", "r²SCAN single point with independent-particle optics (14 atoms, 5×5×5 k-mesh, 1 k-point for the optics, 34 empty bands): 18 s on 4 vCPUs (Intel Xeon).", "Together these used 6.6 vCPU-minutes."]}}